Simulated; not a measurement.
{"formula": "Cs2ReBr6", "space_group": "Fm-3m", "property": "Bader charges", "method": {"name": "r²SCAN+rVV10, with Bader's analysis of the density", "program": "our DFT code", "known_error": "In our tests on over 100 crystals, our DFT code's and VASP's mean charges of an element differed by 0.01 e in the median, and by about 0.3 e at most, in perchlorates, where our DFT code's match a calculation with all the electrons."}, "notes": ["A Bader charge is not an oxidation state: in a salt it's usually smaller, and in an alloy it also counts how the atoms share the space.", "Our own script averages the atoms' charges, and gives any maximum of the density on a bond between two like atoms of a non-metal or metalloid to those atoms.", "The values leave out spin–orbit coupling.", "The remaining notes are on the crystal's structure and ground state.", "Without a U, the gap in r²SCAN+rVV10 of a compound with moments on an open d shell can be several times too narrow.", "The magnetic orders were compared without spin–orbit coupling, which is strong on Re, and can change which is lowest.", "r²SCAN+rVV10 can choose the wrong magnetic order, or give one to a crystal that really has none."], "structure": {"cell": {"a": 10.636}, "sites": [["Cs", "8c", 0.25, 0.25, 0.25], ["Re", "4a", 0, 0, 0], ["Br", "24e", 0.2373, 0, 0]], "relaxed_in": "r²SCAN+rVV10", "starting_structure": "a calculated one, made by putting other elements into a structure from the Materials Project or the Crystallography Open Database and relaxing it with the learned potential PET-OMat"}, "values": {"mean_charges_e": {"Cs": 0.85, "Re": 1.49, "Br": -0.53}, "mean_basin_volumes_Å3": {"Cs": 36.2, "Re": 14.9, "Br": 35.4}}, "ground_state": {"method": "r²SCAN+rVV10", "program": "our DFT code", "energy_above_hull_meV_per_atom": 0, "magnetic_order": "antiferromagnetic"}, "run_times": {"this_property": ["Our DFT code, r²SCAN+rVV10 single point with Bader charges (18 atoms, 64 k-points, spin-polarised): 50 s on 16 vCPUs (Intel Xeon)."]}}